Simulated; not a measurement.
{"formula": "MgHg(SeO4)2", "space_group": "C2/m", "property": "orbital make-up of the electronic states", "method": {"name": "r²SCAN, with Löwdin's projections of the states", "program": "our DFT code", "known_error": "In our tests on 61 crystals, our DFT code and VASP agreed within 0.05 eV on a centre and 1 point on a share nine times in ten, but another choice of orbitals often changes a share by 10 to 60% of itself, and typically moves a centre by 0.1 eV, or by 0.3 for an early metal's d and 0.7 for a metal's p."}, "notes": ["Our DFT code projects the states on free atoms' orbitals, made orthogonal by Löwdin's method, and our own script averages over energy, so counts and shares are approximate.", "A shell's centre is the mean energy of the middle 80% of its filled states, over all its element's atoms, and its marks are the means around their 10% and 90% points. Its count includes its share of the bonds, so a formally empty shell has one too.", "What a shell has below the lowest energy that is counted, as in the 2s bands of N, O and F, is left out, so its count can be short.", "Energies are from the valence-band top, and states are counted down to −12 eV, or −17 for Hg 5d. A shell may have gaps between its marks, so its centre is a mean and needn't be a level. Weight in a distant band can pull a mark far out, and the centre too.", "The shares of the highest filled and the lowest empty state are means over any states that are degenerate with them. Those within 0.3 eV can differ, since a flatter band nearby can outweigh that state.", "These states are calculated without spin–orbit coupling, which would split Hg 5d and Se 4p.", "The remaining notes are on the crystal's structure and ground state.", "The gap in r²SCAN is typically 20 to 30% too narrow, by our tests."], "caution": "Some of these results are doubtful; see the notes after them.", "structure": {"cell": {"a": 8.435, "b": 5.574, "c": 7.166, "beta": 94.19}, "sites": [["Mg", "2a", 0, 0, 0], ["Hg", "2c", 0, 0, 0.5], ["Se", "4i", 0.3462, 0, 0.7758], ["O", "4i", 0.2305, 0, 0.9459], ["O", "4i", 0.2533, 0, 0.5631], ["O", "8j", 0.0391, 0.2594, 0.2128]], "relaxed_in": "r²SCAN", "starting_structure": "a calculated one from the Alexandria database"}, "values": {"filled_shells": {"Hg 5d": {"electrons_per_atom": 9.9, "centre_eV": -4.49, "lower_mark_eV": -5.9, "upper_mark_eV": -2.3}, "Se 4p": {"electrons_per_atom": 1.4, "centre_eV": -5.53, "lower_mark_eV": -6.6, "upper_mark_eV": -3.0}, "O 2p": {"electrons_per_atom": 5.0, "centre_eV": -2.49, "lower_mark_eV": -6.4, "upper_mark_eV": -0.5}}, "shares_within_0.3_eV_of_the_valence_band_top_percent": {"O 2p": 86, "Hg 5d": 11, "the rest": 3}, "shares_within_0.3_eV_of_the_conduction_band_bottom_percent": {"O 2p": 23, "Hg 5d": 2, "Se 4p": 2, "the rest": 73}, "shares_of_the_highest_filled_state_percent": {"O 2p": 81, "Hg 5d": 16, "the rest": 3}, "shares_of_the_lowest_empty_state_percent": {"O 2p": 20, "Hg 5d": 2, "Se 4p": 2, "the rest": 76}}, "ground_state": {"method": "r²SCAN", "program": "our DFT code", "energy_above_hull_meV_per_atom": 0, "magnetic_order": "none"}, "notes_on_the_results": {"notes": ["The rest of the states lies in shells that aren't named, such as most elements' outer s, or in no orbital, as between the atoms. At the conduction-band bottom it is so large that the named shells are a poor description. Most metals' empty p shells aren't projected on, so their neighbours' counts and shares take in part of that weight."]}, "run_times": {"this_property": ["Our DFT code, r²SCAN single point with density of states (12 atoms, 144 k-points, 1,152-point k-mesh for the density of states): 30 s on 16 vCPUs (Intel Xeon)."]}}